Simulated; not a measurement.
{"subject": "A step of wet etching: the B–O bond of B(OH)₂–OSi(OH)₃, attacked in water by OH⁻, with 4 further water molecules", "context": "The cluster is a free molecule that stands for one site of borosilicate glass, with no lattice to hold it. The etchant is met in TMAH, KOH and ammonia baths. Clusters and etchants are crossed systematically, so this needn't be a workable etch, and one step's rate isn't a film's etch rate.", "cluster_smiles": "O[Si](O)(O)[O:2][B:1](O)O", "etchant_smiles": "[OH-:3]", "numbered_atoms": "1 is the centre, 2 leaves it, and 3 or an atom like it attacks. Protons on N, O, S and halogens are free to move, so the names are of the starting forms.", "total_charge": -1, "method": {"search": "A learned potential (OrbMol-v2), with a correction for the solvent that we fitted to DFT, searched at random for the complexes, intermediates and saddles, with protons passing directly or by way of the other molecules. It kept only paths on which the named etchant breaks the named bond, though a water may bind the centre too, and which leave the cluster's other bonds whole. So an attack by another of the molecules, on another bond or on a capping group may be faster. Most of that search ran on a quicker network that we taught to copy the potential, which then refined the lowest. All structures are closed shells, so no path by way of radicals, or of the solid's own electrons and holes, was searched.", "structures_and_vibrations": "B3LYP-D4 in PySCF, in a C-PCM continuum of water with SMD's radii (but at least 2 Å for metals), then converged the lowest candidates, followed each saddle downhill to both its ends by relaxations in short steps, and gave the vibrations, by differences of its forces. Its basis is def2-SVP on H to F, and def2-TZVP on heavier atoms without the main groups' f functions, with diffuse functions on N, chalcogens and halogens. Every structure, vibration and energy here is from DFT or beyond. ", "energies": "Final energies are single points by PySCF, in the def2-TZVPD basis with density fitting, in SMD's continuum of water at 25 °C, with SMD18's radii for Br and I and at least 2 Å for each metal. Elements past Kr have def2's scalar-relativistic core potentials, and there is no other relativity, no spin–orbit coupling and no counterpoise correction. The second continuum is C-PCM, with 1.2 times the van der Waals radii (1.32 Å for H, and at least 2.4 Å for metals) and no surface tensions. The values in a vacuum are on the same structures. There most ions with two or more negative charges don't bind their last electrons, which only the basis holds in. CCSD(T) is a composite estimate of its basis limit in a vacuum, with ωB97M-V's solvation energy added: Hartree–Fock in quadruple zeta, MP2's correlation extrapolated from triple and quadruple zeta (both by PySCF), and Psi4's DLPNO-CCSD(T) less its local MP2 in triple zeta, with its normal cut-offs, but for a tight one on pairs and looser ones on triples. The bases are jun-cc-pV(n+d)Z for H, B to F and Al to Cl, cc-pwCVnZ for the d block, and aug-cc-pwCVnZ less its highest diffuse shell for the heavier p block, with core potentials from Cu on. The d block's outer cores and the heavier p block's d shells are correlated, and other cores are frozen. On 14 small reactions of ours, the local approximation was 0.014 eV (0.6% of their mean size) from canonical CCSD(T) on average, and at most 0.04 eV (3%), and bound every complex a little too weakly.", "charges_and_bond_orders": "Charges, Wiberg's bond orders (both in intrinsic atomic orbitals) and frontier levels are ωB97M-V's in SMD. Atoms are numbered by their lines in that point's own structure, and angles are in degrees.", "free_energies": "A free energy adds to each method's energy the zero-point and thermal terms of a rigid rotor and harmonic oscillator, with Grimme's free-rotor entropy for soft modes, at 1 mol/L. Each state is the lowest arrangement that was found for it, with no symmetry number or entropy of conformers, so values are for one bond. Changes of conformer and of hydrogen bonds, the moves of protons away from an intermediate's centre or within the reactants' and products' complexes, and a metal's uptake of water are all taken to be fast.", "barriers_and_rates": "The barrier is the largest rise in free energy along the path, from the separate reactants, their complex, or any intermediate that is reached before that rise's top. B3LYP-D4, with estimated thermal terms, judges which minima off the path are so reached. But where such a minimum seemed deep enough to raise the barrier, and its way in lay within about 30 kJ/mol of that top, ωB97M-V at 25 °C settles it for all methods. Every method's barrier is along the path that is lowest by ωB97M-V, which needn't be its own lowest. Rates are Eyring's, with no tunnelling or recrossing. The continuum is that of pure water at 25 °C at every temperature, which is a rough stand-in for a hot or concentrated bath, and its own entropy is counted in the energy. Bringing molecules together costs a gas's entropy here, so a barrier from the separate reactants probably grows too fast with temperature, by roughly 15 kJ/mol in 100 K, and these rates give no reliable activation energy."}, "known_errors": "These calculations missed their check against measurements, in every method. On 31 measured rates of molecules in water, ωB97M-V's barriers are 13 kJ/mol (17%) off on average, which is over a hundredfold in rate. It orders 49 of 53 clearly different pairs of molecules' rates rightly, but its differences are about as far off as the measured ones are large. Against 19 etch rates of Si, Ge and their compounds, each taken as one site's barrier, it's 27 kJ/mol (30%) off, and orders only 16 of 21 clear pairs rightly, so it doesn't predict selectivities. Its 22 activation energies are 30 kJ/mol (51%) too low on average. No molecule tested an oxidation, fluoride's attack on Si, or any bond of Si or Ge but Si–O, and nothing tested HfO₂, ZrO₂, a low-k film or any III–V compound but AlN. For four reactions of fluoroborates, ωB97M-V's barriers are 16 kJ/mol (17%) off on average. Water's own path also runs in such a bath, so a barrier above water's doesn't mean that this etchant slows the step. In our own tests, three new searches in place of the one, with an earlier and less thorough way of following them up, moved 102 barriers by 4 kJ/mol (6%) on average, 13 of them by over 10, and by at most 26. Converging and vibrating the structures again in a triple-zeta basis on every atom moved 21 smaller cases' barriers by 1.2 kJ/mol (1.4%) on average, and by at most 4. The forces leave out the grid's response. Adding it, on a finer grid, moved 34 structures' free energies by 0.3 kJ/mol on average (0.4% of a typical barrier), and by at most 3.", "separate_reactants": {"about": "The zero of every level is the cluster alone at 1 mol/L, and the etchant together with its waters at 1 mol/L, each in the continuum. The etchant's waters are arranged as in a further search, for forms with fewer hydrogen bonds, whose softer vibrations lower the free energy. ", "cluster": {"centre": "B2", "centre's_charge": 0.99, "centre's_neighbours": [{"atoms": "B2–O4", "group": "O(Si), which leaves", "length_ang": 1.375, "bond_order": 0.94, "charge": -0.89, "hydrogen_bonds_accepted": 0}, {"atoms": "B2–O1", "group": "OH", "length_ang": 1.367, "bond_order": 1.01, "charge": -0.75, "hydrogen_bonds_accepted": 0, "angle_from_the_leaving_atom": 121}, {"atoms": "B2–O3", "group": "OH", "length_ang": 1.369, "bond_order": 1.0, "charge": -0.75, "hydrogen_bonds_accepted": 0, "angle_from_the_leaving_atom": 119}], "highest_filled_eV": -11.565, "lowest_empty_eV": 0.49}, "etchant_with_its_waters": {"molecules": "OH⁻ + 4 H₂O", "highest_filled_eV": -9.997}}, "mechanism": "associative: the centre takes a new group, and the bond breaks afterwards", "lowest_path_found": [{"point": "the reactants' complex", "molecules": "BSiH₄O₆⁻ + 5 H₂O", "free_energy_at_25_C_kJ_per_mol": {"ωB97M-V": -18.7, "PBE0-D3(BJ)": -27.0, "r²SCAN-D4": -26.6, "LC-ωPBE-D3(BJ)": -15.9, "ωB97M-V in C-PCM": -29.3}, "energy_without_thermal_terms_by_ωB97M-V_kJ_per_mol": -94.3, "centre": "B6", "centre's_charge": 0.96, "centre's_neighbours": [{"atoms": "B6–O5", "group": "O(Si), which leaves", "length_ang": 1.367, "bond_order": 0.97, "charge": -0.89, "hydrogen_bonds_accepted": 0}, {"atoms": "B6–O7", "group": "OH", "length_ang": 1.365, "bond_order": 1.03, "charge": -0.77, "hydrogen_bonds_accepted": 0, "angle_from_the_leaving_atom": 125}, {"atoms": "B6–O8", "group": "OH", "length_ang": 1.382, "bond_order": 0.98, "charge": -0.76, "hydrogen_bonds_accepted": 0, "angle_from_the_leaving_atom": 119}], "imaginary_modes_counted_as_real_per_cm": ["8i"]}, {"point": "saddle 1", "what": "Between the two ends of its descents, B6–O10 forms and H20 moves from O10 to O3.", "unstable_mode_per_cm": "230i", "that_mode_mostly_changes": ["B6–O10"], "free_energy_at_25_C_kJ_per_mol": {"ωB97M-V": 13.9, "PBE0-D3(BJ)": 11.1, "r²SCAN-D4": 7.4, "LC-ωPBE-D3(BJ)": 18.8, "ωB97M-V in C-PCM": 5.2}, "energy_without_thermal_terms_by_ωB97M-V_kJ_per_mol": -72.2, "centre": "B6", "centre's_charge": 0.91, "centre's_neighbours": [{"atoms": "B6–O5", "group": "O(Si), which leaves", "length_ang": 1.403, "bond_order": 0.9, "charge": -0.9, "hydrogen_bonds_accepted": 0}, {"atoms": "B6–O7", "group": "OH", "length_ang": 1.405, "bond_order": 0.92, "charge": -0.78, "hydrogen_bonds_accepted": 0, "angle_from_the_leaving_atom": 118}, {"atoms": "B6–O8", "group": "OH", "length_ang": 1.415, "bond_order": 0.87, "charge": -0.75, "hydrogen_bonds_accepted": 1, "angle_from_the_leaving_atom": 116}, {"atoms": "B6–O10", "group": "OH₂", "length_ang": 1.913, "bond_order": 0.32, "charge": -0.7, "hydrogen_bonds_accepted": 0, "angle_from_the_leaving_atom": 101}]}, {"point": "intermediate 1", "what": "an adduct", "molecules": "BSiH₆O₇⁻ + 4 H₂O", "free_energy_at_25_C_kJ_per_mol": {"ωB97M-V": -28.3, "PBE0-D3(BJ)": -27.6, "r²SCAN-D4": -29.8, "LC-ωPBE-D3(BJ)": -24.2, "ωB97M-V in C-PCM": -37.9}, "energy_without_thermal_terms_by_ωB97M-V_kJ_per_mol": -116.6, "centre": "B6", "centre's_charge": 0.87, "centre's_neighbours": [{"atoms": "B6–O5", "group": "O(Si), which leaves", "length_ang": 1.458, "bond_order": 0.78, "charge": -0.91, "hydrogen_bonds_accepted": 0}, {"atoms": "B6–O7", "group": "OH", "length_ang": 1.477, "bond_order": 0.76, "charge": -0.78, "hydrogen_bonds_accepted": 1, "angle_from_the_leaving_atom": 110}, {"atoms": "B6–O8", "group": "OH", "length_ang": 1.485, "bond_order": 0.76, "charge": -0.78, "hydrogen_bonds_accepted": 1, "angle_from_the_leaving_atom": 112}, {"atoms": "B6–O10", "group": "OH", "length_ang": 1.488, "bond_order": 0.76, "charge": -0.78, "hydrogen_bonds_accepted": 1, "angle_from_the_leaving_atom": 105}]}, {"point": "saddle 2", "what": "Between the two ends of its descents, B6–O5 breaks.", "unstable_mode_per_cm": "241i", "that_mode_mostly_changes": ["O5–B6"], "free_energy_at_25_C_kJ_per_mol": {"ωB97M-V": 12.5, "PBE0-D3(BJ)": 14.4, "r²SCAN-D4": 8.8, "LC-ωPBE-D3(BJ)": 19.9, "ωB97M-V in C-PCM": 6.3}, "energy_without_thermal_terms_by_ωB97M-V_kJ_per_mol": -72.8, "centre": "B6", "centre's_charge": 0.9, "centre's_neighbours": [{"atoms": "B6–O5", "group": "O(Si), which leaves", "length_ang": 2.059, "bond_order": 0.27, "charge": -1.0, "hydrogen_bonds_accepted": 2}, {"atoms": "B6–O7", "group": "OH", "length_ang": 1.396, "bond_order": 0.94, "charge": -0.77, "hydrogen_bonds_accepted": 0, "angle_from_the_leaving_atom": 98}, {"atoms": "B6–O8", "group": "OH", "length_ang": 1.411, "bond_order": 0.89, "charge": -0.74, "hydrogen_bonds_accepted": 1, "angle_from_the_leaving_atom": 101}, {"atoms": "B6–O9", "group": "OH", "length_ang": 1.396, "bond_order": 0.93, "charge": -0.77, "hydrogen_bonds_accepted": 1, "angle_from_the_leaving_atom": 100}]}, {"point": "the products' complex", "molecules": "SiH₃O₄⁻ + BH₃O₃ + 4 H₂O", "free_energy_at_25_C_kJ_per_mol": {"ωB97M-V": -17.8, "PBE0-D3(BJ)": -23.4, "r²SCAN-D4": -25.4, "LC-ωPBE-D3(BJ)": -13.1, "ωB97M-V in C-PCM": -25.4}, "energy_without_thermal_terms_by_ωB97M-V_kJ_per_mol": -102.3, "centre": "B6", "centre's_charge": 0.96, "centre's_neighbours": [{"atoms": "B6–O5", "group": "O(Si), which leaves", "length_ang": 3.44, "bond_order": 0, "charge": -1.05, "hydrogen_bonds_accepted": 3}, {"atoms": "B6–O7", "group": "OH", "length_ang": 1.381, "bond_order": 0.98, "charge": -0.75, "hydrogen_bonds_accepted": 0}, {"atoms": "B6–O8", "group": "OH", "length_ang": 1.361, "bond_order": 1.04, "charge": -0.78, "hydrogen_bonds_accepted": 0}, {"atoms": "B6–O9", "group": "OH", "length_ang": 1.378, "bond_order": 0.98, "charge": -0.78, "hydrogen_bonds_accepted": 1}]}], "barrier": {"at_25_C_kJ_per_mol": {"ωB97M-V": 40.8, "PBE0-D3(BJ)": 42.0, "r²SCAN-D4": 38.6, "LC-ωPBE-D3(BJ)": 44.2, "ωB97M-V in C-PCM": 44.2}, "range_over_the_methods_kJ_per_mol": 5.6, "that_range_as_percent_of_ωB97M-V's_barrier": 14, "by_ωB97M-V_it_runs": "from intermediate 1 to saddle 2", "its_parts_by_ωB97M-V_kJ_per_mol": {"energy_in_a_vacuum": 15.7, "the_continuum": 28.1, "zero_point_energy": -3.0, "thermal_enthalpy": 0.3, "minus_T_times_entropy": -0.4}, "the_same_rise_by_the_structures'_B3LYP-D4_kJ_per_mol": 40.9}, "rates": [{"celsius": 25, "barrier_by_ωB97M-V_kJ_per_mol": 40.8, "log10_of_the_rate_per_second_with_1_mol_per_L_of_etchant": {"ωB97M-V": 5.7, "PBE0-D3(BJ)": 5.4, "r²SCAN-D4": 6.0, "LC-ωPBE-D3(BJ)": 5.1, "ωB97M-V in C-PCM": 5.1}}, {"celsius": 80, "barrier_by_ωB97M-V_kJ_per_mol": 40.8, "log10_of_the_rate_per_second_with_1_mol_per_L_of_etchant": {"ωB97M-V": 6.8, "PBE0-D3(BJ)": 6.5, "r²SCAN-D4": 7.1, "LC-ωPBE-D3(BJ)": 6.3, "ωB97M-V in C-PCM": 6.3}}], "net_reaction": {"about": "That bond's reaction with the neutral reagent, between separate molecules in the continuum with no explicit water, each at 1 mol/L but for water, which is pure. Against eight measured equilibria, ωB97M-V's net reactions are 28 kJ/mol (109%) too favourable for the four in which HF replaces a borate's OH, and 6 (47%) off on average for the rest.", "smiles": "O + OB(O)O[Si](O)(O)O >> OB(O)O + O[Si](O)(O)O", "free_energy_at_25_C_kJ_per_mol": {"ωB97M-V": -10.5, "PBE0-D3(BJ)": -11.5, "r²SCAN-D4": -11.2, "LC-ωPBE-D3(BJ)": -10.7, "CCSD(T)": -9.6, "ωB97M-V in C-PCM": -9.5}, "energy_without_thermal_terms_by_ωB97M-V_kJ_per_mol": 4.2}, "other_saddles_or_held_points": {"about": "These are the structures' own B3LYP-D4 energies, with no thermal terms, above the reactants' complex. None is on the paths above.", "list": [{"between": ["intermediate 1", "an adduct"], "is_a_saddle": true, "energy_kJ_per_mol": 30.7, "changing_bonds_ang": ["O–H 1.27", "O–H 1.17"]}, {"between": ["the products' complex", "an adduct"], "is_a_saddle": true, "energy_kJ_per_mol": 47.4, "changing_bonds_ang": ["O–B 1.92"]}, {"between": ["intermediate 1", "an adduct"], "is_a_saddle": true, "energy_kJ_per_mol": 52.7, "changing_bonds_ang": ["O–H 1.22", "O–H 1.20"]}]}, "starts_in_the_search": 9715, "series": ["B–OSi(OH)₃, with OH or F on the centre, in which what changes is the number of F groups on the centre", "B(OH)₂ bound to a bridge, in which what changes is the group that leaves", "B(OH)₂–OSi(OH)₃ with each etchant"], "structures_ang": {"the separate cluster": ["O 2.422 1.452 0.560", "B 1.533 0.458 0.258", "O 1.956 -0.838 0.142", "O 0.203 0.745 0.060", "Si -1.135 -0.137 -0.262", "O -1.400 -1.011 1.094", "O -0.992 -1.056 -1.603", "O -2.360 0.864 -0.652", "H 2.009 2.328 0.617", "H 2.907 -0.954 0.293", "H -2.158 -1.614 1.121", "H -0.351 -1.783 -1.606", "H -2.633 1.546 -0.021"], "the reactants' complex": ["O 0.522 -1.907 1.192", "Si 0.766 -0.464 0.435", "O 2.048 -0.667 -0.578", "O -0.528 0.108 -0.306", "O 1.298 0.524 1.650", "B 0.959 1.137 2.824", "O -0.295 1.555 3.165", "O 1.943 1.388 3.761", "O 2.291 1.170 -2.597", "O -2.112 -1.601 -1.539", "O -2.209 1.294 1.287", "O -0.337 1.801 -2.304", "O -0.903 -3.709 -0.306", "H 2.822 1.941 -2.345", "H 2.172 0.004 -1.295", "H -1.400 -3.025 -0.826", "H -0.999 1.449 2.472", "H 2.807 1.054 3.479", "H -0.890 1.449 -3.017", "H -3.009 -1.448 -1.205", "H 1.350 1.487 -2.579", "H -1.605 0.846 0.611", "H -2.410 2.165 0.916", "H 0.050 -2.602 0.671", "H -0.440 1.150 -1.542", "H -0.358 -4.176 -0.957", "H -1.535 -0.924 -1.068"], "saddle 1": ["O 2.188 0.863 1.020", "Si 0.617 0.456 0.770", "O 0.255 0.027 -0.734", "O -0.273 1.746 1.304", "O 0.356 -0.833 1.770", "B -0.591 -1.868 1.730", "O -0.273 -3.080 2.366", "O -1.945 -1.468 1.833", "O 1.742 0.863 -2.728", "O -0.527 -2.357 -0.119", "O -2.911 0.967 0.892", "O 3.340 2.258 -1.025", "O -2.089 0.710 -1.753", "H 2.624 1.419 0.326", "H 2.811 1.809 -1.736", "H -1.248 1.618 1.213", "H 0.682 -3.232 2.395", "H -2.553 -2.219 1.887", "H 2.193 0.095 -3.109", "H -0.212 -1.487 -0.544", "H 1.169 0.495 -1.983", "H -2.774 0.902 -0.082", "H -2.684 0.070 1.227", "H 3.075 3.190 -1.062", "H 0.188 -2.996 -0.268", "H -1.987 1.568 -2.189", "H -1.175 0.485 -1.399"], "intermediate 1": ["O 0.792 -0.408 -2.771", "Si -0.412 -0.003 -1.727", "O -1.780 -0.531 -2.459", "O -0.498 1.635 -1.583", "O -0.139 -0.707 -0.307", "B -0.622 -0.755 1.068", "O -1.250 0.533 1.425", "O -1.656 -1.804 1.262", "O 3.176 0.294 -1.626", "O 0.584 -1.051 1.887", "O 2.554 0.560 1.037", "O -3.544 -1.490 -0.633", "O 0.509 2.484 0.811", "H 1.693 -0.161 -2.443", "H -2.493 -0.851 -1.846", "H -0.082 2.027 -0.774", "H 3.452 1.180 -1.906", "H -1.269 -2.684 1.152", "H -1.660 0.490 2.300", "H 2.979 0.383 -0.660", "H 0.382 -1.032 2.833", "H 3.284 0.567 1.674", "H 1.872 -0.074 1.404", "H -4.169 -0.822 -0.312", "H -2.893 -1.618 0.113", "H 1.349 1.985 0.901", "H -0.161 1.850 1.178"], "saddle 2": ["O -1.153 0.140 2.636", "Si -0.839 -0.838 1.344", "O 0.342 -1.934 1.726", "O -2.186 -1.787 1.165", "O -0.411 -0.009 0.043", "B 1.604 0.299 -0.248", "O 1.514 0.999 -1.453", "O 1.940 1.040 0.904", "O 2.058 -1.021 -0.281", "O -1.125 -0.982 -2.297", "O -1.402 2.417 -0.315", "O 1.209 -2.349 -2.521", "O -0.024 2.622 2.108", "H -0.769 1.049 2.568", "H 1.103 -1.846 1.112", "H -3.044 -1.339 1.187", "H 1.240 1.918 -1.322", "H 2.232 0.470 1.631", "H 1.815 -1.492 -1.115", "H -1.901 -1.544 -2.154", "H -0.896 -0.611 -1.390", "H -2.367 2.359 -0.274", "H -1.076 1.472 -0.215", "H 1.657 -2.069 -3.333", "H 0.325 -1.897 -2.542", "H -0.602 2.760 1.323", "H 0.757 2.173 1.714"], "the products' complex": ["O -1.616 -1.502 1.971", "Si -0.497 -1.145 0.827", "O 0.977 -0.801 1.556", "O -0.328 -2.574 0.019", "O -0.811 0.115 -0.095", "B 2.322 1.308 -0.868", "O 3.224 2.040 -1.616", "O 1.064 1.815 -0.755", "O 2.743 0.124 -0.302", "O -0.651 -0.311 -2.720", "O -2.605 1.891 0.644", "O 1.453 -1.995 -2.059", "O -2.885 0.653 3.049", "H -2.060 -0.740 2.423", "H 1.357 -1.480 2.134", "H 0.328 -2.531 -0.716", "H 4.109 1.649 -1.616", "H 0.368 1.167 -0.422", "H 2.128 -0.232 0.386", "H -1.417 -0.827 -3.010", "H -0.798 -0.148 -1.743", "H -1.908 1.235 0.331", "H -2.158 2.750 0.659", "H 0.762 -1.397 -2.435", "H 2.067 -1.390 -1.603", "H -2.816 1.222 2.239", "H -2.355 1.104 3.723"]}, "run_times": ["search by a learned potential (OrbMol-v2) plus a model of solvation (27 atoms): 738 s on 32 vCPUs (Intel Xeon).", "convergence of saddles, with the descents to their ends, by B3LYP-D4 in C-PCM water, in PySCF, 6 runs (27 atoms): 515 to 1,117 s each on 8 vCPUs (AMD EPYC, Intel Xeon).", "relaxation of the lowest candidates by B3LYP-D4 in C-PCM water, in PySCF, 3 runs (27 atoms): 412 to 458 s each on 8 vCPUs (AMD EPYC, Intel Xeon).", "vibrations by B3LYP-D4 in C-PCM water, in PySCF, 6 runs (13 to 27 atoms): 165 to 1,215 s each on 16 vCPUs (AMD EPYC, Intel Xeon).", "def2-TZVPD single points in PySCF, in four functionals in SMD water, and in ωB97M-V also in C-PCM and a vacuum, 8 runs (27 atoms): 626 to 750 s each on 8 vCPUs (AMD EPYC, Intel Xeon).", "search by a learned potential (OrbMol-v2) plus a model of solvation, 2 runs (13 to 14 atoms): 172 to 384 s each on 16 vCPUs (AMD EPYC).", "relaxation of the lowest candidates by B3LYP-D4 in C-PCM water, in PySCF, 5 runs (3 to 14 atoms): 17 to 233 s each on 4 vCPUs (AMD EPYC).", "search by a learned potential (OrbMol-v2) plus a model of solvation, with no result as it stopped with an error: 64 s on 16 vCPUs (AMD EPYC).", "vibrations by B3LYP-D4 in C-PCM water, in PySCF, 4 runs (3 to 14 atoms): 7 to 258 s each on 4 vCPUs (AMD EPYC, Intel Xeon).", "search by a learned potential (OrbMol-v2) plus a model of solvation, 3 runs (3 to 9 atoms): 10 to 208 s each on 4 vCPUs (AMD EPYC).", "def2-TZVPD single points in PySCF, in four functionals in SMD water, and in ωB97M-V also in C-PCM and a vacuum, 5 runs (3 to 14 atoms): 18 to 234 s each on 4 vCPUs (AMD EPYC, Intel Xeon)."]}